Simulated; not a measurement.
{"formula": "Rb2TeS4", "space_group": "C2/m", "property": "effective masses", "method": {"name": "r²SCAN+rVV10 without spin–orbit coupling or phonons, as the bare bands' conductivity masses, averaged over each edge's carriers at 300 K", "program": "The DFT code and BoltzTraP2 26.3.1", "known_error": "In our tests against HSE06 with spin–orbit coupling, r²SCAN's mean masses were 8% off for the electrons of 12 semiconductors and 13% off for the holes of nine, which were mostly too light."}, "notes": ["A carrier's mass is the harmonic mean over directions.", "The distance to the next band is the least at one k-point, among the states within 0.1 eV of the edge.", "Spin–orbit coupling on its heavy atoms can change the masses markedly.", "Coordinates of k are in the reciprocal axes of the conventional cell.", "The remaining notes are on the crystal's structure and ground state.", "The gap in r²SCAN+rVV10 is typically 20 to 30% too narrow, by our tests."], "values": {"electron_mass_mₑ": 1.1, "electron_masses_by_direction_mₑ": {"at 23° from [101]": 0.56, "at 19° from [10−1]": 1.5, "along b": 3.9}, "electron_density_of_states_mass_mₑ": 1.5, "effective_density_of_conduction_states_at_300_K_per_cm3": 4.7e+19, "conduction_bottom_at": "zone-boundary point k = (1, 0, −0.5)", "distance_to_the_next_conduction_band_eV": 0.21, "hole_mass_mₑ": 1.1, "hole_masses_by_direction_mₑ": {"along c": 0.61, "along b": 1.0, "normal to the bc plane": 6.8}, "hole_density_of_states_mass_mₑ": 4.6, "effective_density_of_valence_states_at_300_K_per_cm3": 2.5e+20, "valence_top_at": "near k = (0.58, 0.46, −0.31)", "distance_to_the_next_valence_band_eV": 0.35}, "structure": {"cell": {"a": 10.8, "b": 8.146, "c": 4.997, "beta": 113.5}, "sites": [["Rb", "4i", 0.3228, 0, 0.6883], ["Te", "2a", 0, 0, 0], ["S", "8j", 0.0732, 0.2376, 0.7118]], "relaxed_in": "r²SCAN+rVV10", "starting_structure": "a calculated one, made by putting other elements into a structure from the Materials Project or the Crystallography Open Database and relaxing it with the learned potential PET-OMat"}, "ground_state": {"method": "r²SCAN+rVV10", "program": "dft", "energy_above_hull_meV_per_atom": 0, "magnetic_order": "none"}, "run_times": {"this_property": ["r²SCAN+rVV10 single point with band energies, 2 runs (7 atoms, 45 k-points): 6 s (bands at 1 k-point) and 12 s (bands at 84 k-points) on 4 vCPUs.", "r²SCAN+rVV10 single point with band energies, 4 runs (7 atoms, 45 k-points): from 5 s (bands at 248 k-points) to 6 s (bands at 320 k-points) on 16 vCPUs (AMD EPYC), summing to 22 s.", "BoltzTraP2, band interpolation and Boltzmann transport (7 atoms, 4 bands, 582 irreducible k-points): 6 s on 4 vCPUs (Intel Xeon).", "Together these used 7.5 vCPU-minutes."]}}